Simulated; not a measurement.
{"formula": "RaAuAmSe3", "space_group": "Cmcm", "property": "relaxed structure and formation energy", "method": {"name": "r²SCAN+rVV10", "program": "dft", "known_error": "On compounds of Pa to Cm in our tests, with or without rVV10, it missed over 50 measured formation enthalpies by 0.07 to 0.08 eV per atom and 147 volumes by 2.2% on average."}, "notes": ["DFT took every step of the relaxation. No distortion of lower symmetry was looked for, except any that an order of spins or orbitals brings, so the crystal may be unstable against one.", "The values with spin–orbit coupling rest on a further run, with no atom moved and the spins started along c. All the others leave it out. With Pa to Cm we haven't tested the coupling's effect on the formation energy against measurement, and it can differ much between functionals and between programs.", "The hull is built from a list of measured and predicted phases of these elements, in the same method. Most of those were relaxed by a learned potential and then loosely by DFT, which in a few left the potential's cell as it was.", "In our tests the cohesive energies of 22 transition metals missed by 0.4 eV per atom on average, and a compound carries its elements' errors in proportion.", "In our tests the cohesive energies of Th to Cm missed by up to 1 eV per atom.", "The density takes Am's mass number as 243.", "The states at the Fermi level are averaged over about 0.1 eV.", "A label such as Se1 counts that element's sites, in the structure's order.", "Our list of phases has no other structure of this formula, so none was compared.", "Nearly all the compounds of Am and Ra from which the hull is built are copies of like elements' compounds, so a missing competing phase is likelier than usual.", "A partly filled 5f shell has several states in r²SCAN, and a calculation can end in one that is up to 0.1 eV per atom above the lowest, with another gap and another ranking of the magnetic orders. In our tests against measurement, r²SCAN bound trivalent americium too weakly, by about 0.8 eV for each Am atom, and tetravalent by 0.4. So it can make americium divalent where it really isn't.", "The moments on americium are the spins alone, without the orbital moment. In trivalent americium, the usual kind, the orbital moment cancels the spin, so americium may really have no moment.", "Radium and americium have no stable isotopes, so this crystal is radioactive.", "r²SCAN puts the filled 5f levels of americium too high and the empty ones too low, which can close a gap, and then makes its magnetic order unreliable.", "r²SCAN+rVV10 can give a metal moments that are too large, or that the real one lacks, and can choose the wrong order."], "structure": {"cell": {"a": 4.288, "b": 14.525, "c": 10.761}, "sites": [["Ra", "4c", 0, 0.251, 0.25], ["Au", "4c", 0, 0.5372, 0.25], ["Am", "4a", 0, 0, 0], ["Se", "4c", 0, 0.9264, 0.25], ["Se", "8f", 0, 0.3621, 0.5508]], "relaxed_in": "r²SCAN+rVV10", "before_relaxation": {"source": "a guess, made by putting other elements into another crystal's structure, with its cell estimated from like compounds, by learned potentials and a fit to DFT's volumes", "space_group": "Cmcm", "cell": {"a": 4.405, "b": 14.478, "c": 11.122}, "sites": [["Ra", "4c", 0, 0.2481, 0.25], ["Au", "4c", 0, 0.532, 0.25], ["Am", "4a", 0, 0, 0], ["Se", "4c", 0, 0.9189, 0.25], ["Se", "8f", 0, 0.3604, 0.5569]]}}, "values": {"formation_energy_eV_per_atom": -1.563, "energy_above_hull_meV_per_atom": 0, "cohesive_energy_eV_per_atom": 4.27, "band_gap_eV": 0.0, "states_at_fermi_level_per_eV_per_atom": 0.57, "unenhanced_sommerfeld_coefficient_mJ_per_K2_per_mol_of_atoms": 1.35, "density_g_per_cm3": 8.95, "volume_Å3_per_atom": 27.93, "magnetic_order": "ferromagnetic", "kind_of_order_is_decided_in_this_method": true, "net_moment_μB_per_formula_unit": 6.0, "formation_energy_with_spin_orbit_eV_per_atom": -1.573, "band_gap_with_spin_orbit_eV": 0.0, "states_at_fermi_level_with_spin_orbit_per_eV_per_atom": 0.65, "dimensions_of_bonding": 3, "is_polar": false, "nearest_neighbours_Å": {"Au–Se": 2.6, "Am–Se": 2.9, "Ra–Se": 3.33}, "neighbours": {"Ra": "8 Se (2 at 3.33, 4 at 3.45 and 2 at 3.62 Å)", "Au": "4 Se (2 at 2.60 and 2 at 2.68 Å) and 4 Am at 3.48 Å [AuSe₄ tetrahedron]", "Am": "6 Se (2 at 2.90 and 4 at 2.99 Å) and 4 Au at 3.48 Å [AmSe₆ octahedron, angles 86 to 94°]", "Se1": "2 Au at 2.68 Å, 2 Am at 2.90 Å and 2 Ra at 3.33 Å", "Se2": "1 Au at 2.60 Å, 2 Am at 2.99 Å and 3 Ra (2 at 3.45 and 1 at 3.62 Å)"}, "shortest_distances_of_other_pairs_Å": {"Ra–Au": 3.77}, "lowest_mixture_of_other_formulas": [{"formula": "Am3Se4", "space_group": "I-43d", "share_of_atoms": 0.389, "formation_energy_eV_per_atom": -2.002, "structure_is_by_analogy": true}, {"formula": "RaSe", "space_group": "Fm-3m", "share_of_atoms": 0.222, "formation_energy_eV_per_atom": -2.251, "structure_is_by_analogy": true}, {"formula": "RaSe3", "space_group": "P-42_1m", "share_of_atoms": 0.222, "formation_energy_eV_per_atom": -1.217, "structure_is_by_analogy": true}, {"formula": "Au", "share_of_atoms": 0.167}], "energy_above_that_mixture_meV_per_atom": -14}, "notes_on_the_results": {"notes": ["Through its 8 Se, Ra shares faces with 2 Ra, edges with 4 Ra, 3 Au and 6 Am, and corners with 4 Au and 4 Am. Through its 4 Se, Au shares edges with 3 Ra and 4 Am, and corners with 4 Ra and 2 Au (Au–Se–Au 106°). Through its 6 Se, Am shares edges with 6 Ra, 4 Au and 2 Am, and corners with 4 Ra and 2 Am (Am–Se–Am 137°).", "The formation energy is relative to bcc Ra, fcc Au, double hcp Am (antiferromagnetic in r²SCAN+rVV10, unlike the real metal) and trigonal Se.", "The relaxed crystal is itself among the listed phases, one built by analogy with a form of BaGdAuSe₃."]}, "run_times": {"relaxation_and_ground_state": ["r²SCAN+rVV10 single point (12 atoms, 24 k-points, spin-polarised): 4.0 min on 4 vCPUs (Intel Xeon).", "r²SCAN+rVV10 single point, 17 runs (spin-polarised): from 27 s (12 atoms, 120 k-points, light settings) to 5.3 min (48 atoms, 48 k-points, light settings) on 16 vCPUs (Intel Xeon), summing to 24 min.", "r²SCAN+rVV10 relaxation (12 atoms, 120 k-points, spin-polarised, 7 steps): 3.4 min on 16 vCPUs (Intel Xeon).", "r²SCAN+rVV10 single point with band energies, 2 runs (12 atoms, 288 k-points, spin-polarised): 2.1 min (bands at 140 k-points) and 2.1 min (bands at 4 k-points) on 16 vCPUs (Intel Xeon).", "r²SCAN+rVV10 single point with density of states (12 atoms, 81 k-points, 648-point k-mesh for the density of states, spin-polarised): 55 s on 16 vCPUs (AMD EPYC).", "r²SCAN+rVV10+SOC single point with density of states (12 atoms, 81 k-points, 648-point k-mesh for the density of states): 8.5 min on 16 vCPUs (Intel Xeon).", "Together these used 11 vCPU-hours."]}}